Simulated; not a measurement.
{"formula": "Lu5GaS9", "space_group": "P-1", "property": "point defect", "of": {"defect": "Mg on Ga's site"}, "method": {"name": "HSE06 supercell at one k-point, with the atoms held where r²SCAN left them after a search in PBEsol, and corrected for its size", "program": "VASP 6.6.1, with our DFT code for the band gap and the permittivities, and pydefect 0.10.1 for the correction", "known_error": "Only two deep acceptors' levels were checked, which were 0.06 and 0.13 eV deeper than measured; it binds localised holes less deeply than our study in r²SCAN, by up to 2 eV in the widest gaps."}, "notes": ["Charges from +3 to −1 were calculated, in a supercell of 60 atoms whose images lie 11.4 Å apart. There, at one mean-value k-point, away from Γ, VASP relaxed 20 defect structures with PBEsol, and then, with r²SCAN, the best at each charge that the defect held. A relaxation stops, often at its first step in the second functional, once it is predicted to gain under 4 meV more in the first or 8 meV in the second, and that gain is counted. One that runs out of steps may have up to 50 meV left. The size correction (after Kumagai and Oba) uses a static permittivity of 12.2 to 13.5 by axis.", "The remaining notes are on the crystal's structure and ground state.", "The gap in r²SCAN is typically 20 to 30% too narrow, by our tests."], "caution": "Some of these results are doubtful; see the notes after them.", "values": {"host_band_gap_eV": 2.76, "stable_charges": null, "transition_levels": [{"charges": "+3/+1", "above_valence_band_eV": null, "below_conduction_band_eV": null}, {"charges": "+1/-1", "above_valence_band_eV": null, "below_conduction_band_eV": null}]}, "structure": {"cell": {"a": 7.745, "b": 10.045, "c": 10.147, "alpha": 106.29, "beta": 100.27, "gamma": 101.86}, "sites": [["Lu", "2i", 0.0358, 0.1891, 0.4565], ["Lu", "2i", 0.1375, 0.8537, 0.2227], ["Lu", "2i", 0.2486, 0.4896, 0.0101], ["Lu", "2i", 0.3097, 0.8218, 0.8782], ["Lu", "2i", 0.361, 0.1575, 0.7668], ["Ga", "2i", 0.3772, 0.5978, 0.4747], ["S", "2i", 0.0484, 0.6678, 0.9572], ["S", "2i", 0.0869, 0.9819, 0.8147], ["S", "2i", 0.1396, 0.3217, 0.7359], ["S", "2i", 0.1884, 0.6634, 0.6097], ["S", "2i", 0.2324, 0.0038, 0.4942], ["S", "2i", 0.3258, 0.3508, 0.3996], ["S", "2i", 0.3493, 0.6766, 0.2794], ["S", "2i", 0.418, 0.9923, 0.1545], ["S", "2i", 0.4801, 0.3338, 0.0393]], "relaxed_in": "r²SCAN", "starting_structure": "a measured one from the Crystallography Open Database"}, "ground_state": {"method": "r²SCAN", "program": "our DFT code", "energy_above_hull_meV_per_atom": 0, "magnetic_order": "none"}, "notes_on_the_results": {"notes": ["VASP then ran HSE06 on five of the defect's structures and on the perfect cell, with the atoms held. Those are the states that were stable in r²SCAN or might become so, and the hybrid hasn't tested any other charge. The valence-band top is the perfect cell's highest level, moved by r²SCAN's step from its k-point to the true top, and the gap of 2.8 eV is HSE06's by our DFT code.", "As the Fermi level rises through the gap, the defect's charge seems to go from +3 to +1, then −1. (+3/+1) isn't settled, and came out 0.48 eV above the valence-band top and 2.27 eV below the conduction-band bottom. It takes more than one electron at once (negative U), and there the charge +2 lies 0.14 eV higher. (+1/−1) isn't settled: at a charge of 0, the study in r²SCAN, with self-interaction taken out, traps its hole, and the hybrid binds it less than that study does, and by under 0.6 eV if at all, on a structure from that study. Whatever that state's energy, the charges +1 and −1 cross 0.52 eV above the valence-band top and 2.24 eV below the conduction-band bottom, so the acceptor level is at least that deep. The charge of +1 may not be stable at all, since the state at a charge of 0 may lie lower.", "Counting from the valence-band top, the study from r²SCAN's energies, in the same gap, has (+3/0) at 0.32 eV; (0/−1) at 0.64 eV. That study's energy at a charge of 0 isn't plain r²SCAN's, whose self-interaction tends to spread a carrier. The trapped hole's energy is taken from its orbital, as calculated in the same structure without that carrier.", "At a charge of −1, it has 4 S at 2.38 to 2.45 Å, where Ga had 4 S at 2.25 to 2.32 Å. At a charge of +1, it has 4 S at 2.42 to 2.77 Å, where Ga had 4 S at 2.25 to 2.32 Å (of which 1 S is now 3.55 Å away), and lies 1.6 Å off the site, and one S atom has moved 1.3 Å towards the defect's site, and two S have formed a bond of 2.09 Å. At a charge of +3, it has 5 S at 2.44 to 2.83 Å, where Ga had 4 S at 2.25 to 2.32 Å (of which 1 S is now 4.10 Å away), and lies 2.2 Å off the site, and one S atom has moved 2.2 Å towards the defect's site, and two S have formed a bond of 2.01 Å.", "With self-interaction taken out, the study in r²SCAN traps a hole 0.64 eV from the valence-band top, at a charge of 0. Methods can differ by half an eV or more on such a carrier, even on one structure.", "These further numbers aren't settled. A state at a charge of 0 isn't counted, since a carrier is bound less than in r²SCAN with its self-interaction taken out. If it is counted, then by HSE06's own states, at +3, +2, +1, 0 and −1, the metastable (0/−1) lies 0.27 eV above the valence-band top.", "At a charge of +3 it has moved so far that it is really an interstitial beside a vacancy. This Mg has no valence electron left to give once the defect's charge is −1, so at +1 and +3 the further holes are on the host's atoms. Only the nearest neighbours are listed, so longer bonds may be left out.", "HSE06 often makes so wide a gap too narrow, by a few tenths of an eV or, in the widest, by over 2 eV, so levels may lie further from one edge or both than is given, and one just inside the true gap may be missed."]}, "run_times": {"this_property": ["Our DFT code, r²SCAN single point (30 atoms, 12 k-points): 46 s on 4 vCPUs (Intel Xeon).", "Our DFT code, HSE06 single point (30 atoms, 12 k-points): 3.4 min on 32 vCPUs (Intel Xeon).", "Our DFT code, r²SCAN single point with band energies (30 atoms, 36 k-points, bands at 4 k-points): 12 s on 16 vCPUs (AMD EPYC).", "Our DFT code, r²SCAN DFPT Γ-point phonons, permittivity and Born charges with their ground state (30 atoms, 36 k-points, further k-points of its own for the field's response): 5.4 min on 16 vCPUs (AMD EPYC).", "pydefect, finite-size charge corrections, 30 runs: 2 to 4 s each on 4 vCPUs, summing to 73 s.", "Its runs, timed or not, include those on the perfect crystal, and the semilocal search for the defect's structures."]}}